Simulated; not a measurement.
{"formula": "CdFeF5", "space_group": "C2/c", "property": "band gap", "method": {"name": "HSE06, without phonons or spin–orbit coupling", "program": "dft", "known_error": "In our tests on 44 magnetic insulators of 3d metals, HSE06 missed the measured gap, mostly an edge of absorption, by 0.7 eV on average, and was usually too wide."}, "notes": ["Whether the gap is direct is judged in the zone of the magnetic cell, which is twice as large as the crystal's primitive cell and folds its bands.", "Excitations within a partly filled d shell can absorb light far below this gap.", "The remaining notes are on the crystal's structure and ground state.", "r²SCAN+U can choose the wrong magnetic order, or give one to a crystal that really has none."], "values": {"band_gap_eV": 4.57, "gap_type": "direct", "least_direct_gap_eV": 4.57, "sizes_of_the_largest_moments_within_atomic_spheres_μB": {"Fe": 4.09}}, "structure": {"cell": {"a": 8.922, "b": 6.45, "c": 7.613, "beta": 115.28}, "sites": [["Cd", "4e", 0, 0.4572, 0.25], ["Fe", "4a", 0, 0, 0], ["F", "4e", 0, 0.076, 0.25], ["F", "8f", 0.0195, 0.2971, 0.9745], ["F", "8f", 0.2333, 0.0318, 0.6226]], "relaxed_in": "r²SCAN+U (U = 2.5 eV on Fe)", "starting_structure": "a guess, made by putting other elements into another crystal's structure, and relaxing or resizing it with learned potentials"}, "ground_state": {"method": "r²SCAN+U", "program": "dft", "energy_above_hull_meV_per_atom": 33, "band_gap_eV": 3.27, "magnetic_order": "antiferromagnetic"}, "run_times": {"this_property": ["HSE06 single point with band energies (28 atoms, 18 k-points, bands at 6 k-points, spin-polarised): 56 s on 16 vCPUs (Intel Xeon)."]}}